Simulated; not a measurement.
{"formula": "FeCo2Ni5", "space_group": "Pbam", "property": "band gap", "method": {"name": "HSE06, without phonons or spin–orbit coupling", "program": "dft", "known_error": "In our tests HSE06 closed several narrow gaps, of up to 0.3 eV, and an optical one of 0.75 eV. A zero can also be false where the real crystal has a lower symmetry."}, "notes": ["The remaining notes are on the crystal's structure and ground state.", "r²SCAN puts the magnetic metals Cr, Fe and Co too low in energy beside many of their compounds, so one that has been made can seem unstable, most of all where that element is among its competing phases.", "r²SCAN can give a metal moments that are too large, or that the real one lacks, and can choose the wrong order."], "values": {"band_gap_eV": 0.0}, "structure": {"cell": {"a": 5.032, "b": 10.104, "c": 3.386}, "sites": [["Fe", "2a", 0, 0, 0], ["Co", "4h", 0.251, 0.1263, 0.5], ["Ni", "2c", 0, 0.5, 0], ["Ni", "4g", 0.0027, 0.7508, 0], ["Ni", "4h", 0.2468, 0.3745, 0.5]], "relaxed_in": "r²SCAN", "starting_structure": "a calculated one from the Alexandria database"}, "ground_state": {"method": "r²SCAN", "program": "dft", "energy_above_hull_meV_per_atom": 50, "band_gap_eV": 0.0, "magnetic_order": "ferromagnetic"}, "notes_on_the_results": {"notes": ["Neither spin has a gap at the Fermi level in HSE06."]}, "run_times": {"this_property": ["HSE06 single point with band energies (16 atoms, 96 k-points, bands at 13 k-points, spin-polarised): 3.2 min on 16 vCPUs (Intel Xeon).", "HSE06 single point (16 atoms, 96 k-points, spin-polarised): 2.4 min on 16 vCPUs (Intel Xeon).", "Together these used 91 vCPU-minutes."]}}